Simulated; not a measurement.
{"formula": "Ag3VTe4", "space_group": "Pmn2_1", "property": "refractive index and optical absorption", "method": {"name": "r²SCAN+rVV10 by independent particles, moved to HSE06's gap, without excitons, local fields, phonons or spin–orbit coupling", "program": "dft", "known_error": "In our tests on 54 crystals with direct gaps over 1.2 eV, it missed the refractive index measured below the gap by 3% on average, while Abbe numbers were about a quarter too high, and absorption near the edge was often only half the measured."}, "notes": ["If p, d or f levels of Te form a band edge, spin–orbit coupling mixes them, which can brighten a weak or forbidden transition, though not one that parity forbids, and can shrink the spread between polarisations.", "The onsets share the error of HSE06's gap. In our tests on nine compounds of Cu with an early transition metal, HSE06 was usually too wide, by 0.3 eV on average, and in two such oxides of Ag it was within 0.25.", "Coordinates of k are in the reciprocal axes of the conventional cell.", "The remaining notes are on the crystal's structure and ground state.", "r²SCAN+rVV10 puts Cu's and Ag's filled d levels too high, so such a compound's gap is typically 0.6 to 1.1 eV too narrow, and can close."], "values": {"refractive_index_at_long_wavelengths": 3.83, "electronic_permittivity": 14.7, "refractive_index_at_589_nm": 3.65, "refractive_index_at_589_nm_by_polarisation": {"along a": 3.59, "along b": 4.03, "along c": 3.32}, "birefringence_at_long_wavelengths": 0.067, "birefringence_at_589_nm": 0.709, "abbe_number": null, "onset_of_direct_absorption_at_1_per_μm_eV": 1.02, "onset_above_band_gap_eV": 0.4, "onset_of_direct_absorption_at_10_per_μm_eV": 1.21, "direct_absorption_at_589_nm_per_μm": 37, "efficiency_of_an_ideal_solar_cell_0.5_μm_thick_by_direct_absorption_percent": 14.9}, "structure": {"cell": {"a": 8.618, "b": 7.554, "c": 7.394}, "sites": [["Ag", "2a", 0, 0.153, 0], ["Ag", "4b", 0.2493, 0.3245, 0.494], ["V", "2a", 0, 0.8243, 0.5118], ["Te", "2a", 0, 0.1346, 0.6284], ["Te", "2a", 0, 0.8262, 0.175], ["Te", "4b", 0.2395, 0.6685, 0.6235]], "relaxed_in": "r²SCAN+rVV10", "starting_structure": "a calculated one from the Alexandria database"}, "ground_state": {"method": "r²SCAN+rVV10", "program": "dft", "energy_above_hull_meV_per_atom": 161, "magnetic_order": "none"}, "notes_on_the_results": {"notes": ["Every transition is moved up by 0.41 eV, which makes the least direct gap 0.86 eV, as in HSE06. The band gap in HSE06 is 0.61 eV, and without phonons nothing is absorbed between the two.", "The transition across r²SCAN+rVV10's least direct gap, at the zone-boundary point k = (0, 0.5, 0), is forbidden or nearly so: its Kane energy 2|p|²/m is under 0.01 eV. The first transition at that point whose mean Kane energy is 1 eV or more lies 1.93 eV higher.", "Some polarisation reaches 1 per μm at 0.98 eV, and at 1.15 eV all of them do, a spread of 0.17 eV. By axis, it is first reached at 1.04 eV along a, 0.98 eV along b and 1.15 eV along c.", "Up to 8 eV, the mean ε₂, smoothed by 0.1 eV, has peaks of 17 at 1.5 eV, 16 at 2.4 eV and 6.7 at 5.7 eV.", "Light of 589 nm lies above the direct gap, so the index there is the real part of a complex one, which we haven't tested and which can change fast with the wavelength. The mean index doesn't rise from 656 nm to 486, where it is 3.45 and 2.69, so it has no Abbe number.", "Sunlight (AM1.5G) offers 61.7 mA/cm² above the band gap of 0.61 eV, of which a film 500 nm thick on a mirror, with no reflection at its front, absorbs 48.1 by direct transitions. With only the radiative loss of a perfect absorber with that gap, a film's efficiency would be 14.9%.", "The remaining notes are on the crystal's structure and ground state.", "Another structure of this formula, one built by analogy with a form of Cu₃VTe₄, in space group P-43m, lies 56 meV per atom below the crystal."]}, "run_times": {"this_property": ["HSE06 single point with band energies, 2 runs (16 atoms, 36 k-points): 51 s (bands at 8 k-points) and 67 s (bands at 4 k-points) on 32 vCPUs (Intel Xeon).", "HSE06 single point (16 atoms, 36 k-points): 37 s on 32 vCPUs (Intel Xeon).", "r²SCAN+rVV10 single point with independent-particle optics (16 atoms, 72 k-points, 36-point k-mesh for the optics, 229 bands, k·p interpolation between the k-points): 4.0 min on 4 vCPUs (Intel Xeon).", "r²SCAN+rVV10 single point with independent-particle optics (16 atoms, 72 k-points, 1 k-point for the optics, 31 empty bands): 2.8 min on 4 vCPUs (Intel Xeon).", "Together these used 1.8 vCPU-hours."]}}